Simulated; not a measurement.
{"formula": "Al2W3O12", "space_group": "Pbcn", "property": "the elastic constants, and the bulk, shear and Young's moduli", "method": {"name": "small strains, starting from the crystal as relaxed in optB88-vdW", "program": "VASP 6.6.1", "run_in": "optB88-vdW", "as_run": ["VASP strained the relaxed crystal, in optB88-vdW."], "in_general": "The cell is strained slightly along each independent direction, its atoms are relaxed, and the elastic constants are read from the stresses, in the ground state's own method and magnetic order. The moduli are Hill's means for a dense polycrystal at 0 K. They say how a perfect crystal gives at first, and nothing of when it yields or breaks. Our DFT code, VASP or ABINIT gives the forces and stresses, and our own scripts fit the constants to them. Outside our DFT code they also relax the atoms, and they correct VASP's stress for its cutoff."}, "notes": ["VASP strained the relaxed crystal, in optB88-vdW."], "caution": "Some of these results are doubtful; see the notes after them.", "structure": {"cell": {"a": 12.609, "b": 9.124, "c": 9.198}, "sites": [["Al", "8d", 0.1205, 0.2503, 0.0356], ["W", "4c", 0, 0.5234, 0.25], ["W", "8d", 0.1449, 0.1004, 0.3787], ["O", "8d", 0.0193, 0.1785, 0.4227], ["O", "8d", 0.0623, 0.3663, 0.8852], ["O", "8d", 0.0984, 0.4085, 0.1688], ["O", "8d", 0.1402, 0.0936, 0.9043], ["O", "8d", 0.1737, 0.1346, 0.1912], ["O", "8d", 0.2433, 0.1798, 0.4937]], "relaxed_in": "optB88-vdW", "starting_structure": "a calculated one from the Materials Project"}, "values": {"bulk_modulus_in_GPa": null, "shear_modulus_in_GPa": null, "Young's_modulus_in_GPa": null}, "notes_on_the_results": {"notes": ["Stiffness: a strain of about 1% moves atoms by up to 0.29 Å, too far for the stresses to be taken as linear in it, so there are no reliable elastic constants. The crystal is very soft along that motion, or unstable. Atoms of the site O3 move furthest, one of them roughly along [10−1], under the strain ε₃ = −1%, ε₆ = +1.5% (x along a and y in the plane of a and b).", "A linear fit to the stresses all the same gives, in GPa, C₁₁ = 77.4, C₁₂ = 12.3, C₁₃ = 3.7, C₂₂ = 133, C₂₃ = 25.5, C₃₃ = 106, C₄₄ = 48.3, C₅₅ = 33.0, C₆₆ = 21.9 (atoms relaxed under strains of about 1%, x along a and y in the plane of a and b). Hill's mean of those gives a bulk modulus of 42.6 GPa and a shear modulus of 37.1 GPa. These numbers may be far off, and don't count as results."]}, "run_times": {"this_calculation": ["The learned potential PET-OMat, finite-difference Hessian to precondition DFT's relaxation, 6 runs (68 atoms): 28 to 30 s each on 4 vCPUs (AMD EPYC), summing to 2.9 min.", "VASP, optB88-vdW relaxation in a fixed cell for the elastic constants, 5 runs (68 atoms, 24 k-points): from 2.0 h (9 steps) to 5.8 h (8 steps) on 32 vCPUs (AMD EPYC), summing to 19 h.", "VASP, optB88-vdW relaxation in a fixed cell for the elastic constants, unconverged (68 atoms, 24 k-points, 26 steps): 7.0 h on 32 vCPUs (AMD EPYC).", "VASP, optB88-vdW single point for the elastic constants (68 atoms, 24 k-points): 23 min on 32 vCPUs (AMD EPYC).", "Together these used 849 vCPU-hours."]}}